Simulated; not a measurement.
{"formula": "Sr2SiO4", "space_group": "P2_1/c", "property": "point defect", "of": {"defect": "C on O's site", "site": ["O", "4e", 0.3459, 0.2307, 0.8222]}, "method": {"name": "HSE06 supercell at one k-point, with the atoms relaxed from where r²SCAN left them after a search in PBEsol, and corrected for its size, with r²SCAN's changes of energy in a larger supercell of 252 atoms", "program": "VASP 6.6.1, with our DFT code for the band gap and the permittivities, and pydefect 0.10.1 for the correction", "known_error": "Only two deep acceptors' levels were checked, which were 0.06 and 0.13 eV deeper than measured; those tests had no larger supercell and no relaxation in the hybrid."}, "notes": ["No charge more positive than +4 was calculated, though it may reach one, so a level may be missing. Each charge's spin was chosen at a k-point that splits degenerate levels, and in PBEsol unless another came close there, so a higher one may be the true one. Only the nearest neighbours are listed, so longer bonds may be left out. An element's sites are numbered in the order in which the structure lists them.", "The remaining notes are on the crystal's structure and ground state.", "The gap in r²SCAN is typically 20 to 30% too narrow, by our tests."], "caution": "Some of these results are doubtful; see the notes after them.", "structure": {"cell": {"a": 5.672, "b": 7.089, "c": 11.007, "beta": 117.84}, "sites": [["Sr", "4e", 0.0296, 0.0004, 0.3026], ["Sr", "4e", 0.3135, 0.1579, 0.0767], ["Si", "4e", 0.3394, 0.7212, 0.0812], ["O", "4e", 0.155, 0.6773, 0.6411], ["O", "4e", 0.2428, 0.6817, 0.4291], ["O", "4e", 0.2908, 0.0042, 0.5699], ["O", "4e", 0.3459, 0.2307, 0.8222]], "relaxed_in": "r²SCAN", "starting_structure": "a calculated one from the Materials Project"}, "values": {"host_band_gap_eV": 6.34, "stable_charges": [4, 2, 0, -1, -2], "further_charges_may_be_stable": true, "transition_levels": [{"charges": "+4/+2", "above_valence_band_eV": 2.22, "below_conduction_band_eV": 4.12}, {"charges": "+2/0", "above_valence_band_eV": 2.55, "below_conduction_band_eV": 3.79}, {"charges": "0/-1", "above_valence_band_eV": 3.54, "below_conduction_band_eV": 2.8}, {"charges": "-1/-2", "above_valence_band_eV": 4.54, "below_conduction_band_eV": 1.8}], "capture_of_a_carrier": {"charge_before": -1, "captures": "hole", "zero_phonon_line_eV": 3.54, "relaxation_energy_eV": 1.11, "mean_phonon_energy_meV": 65, "huang_rhys_factor": 17.2, "classical_barrier_to_nonradiative_capture_eV": 1.32, "emission_peak_if_radiative_eV": 2.42, "emission_width_at_300_K_eV": 0.69}}, "ground_state": {"method": "r²SCAN", "program": "our DFT code", "energy_above_hull_meV_per_atom": 0, "magnetic_order": "none"}, "notes_on_the_results": {"notes": ["Charges from +4 to −2 were calculated, in a supercell of 112 atoms whose images lie 12.1 Å apart. There, at one mean-value k-point, away from Γ, VASP relaxed 137 defect structures with PBEsol, and then, with r²SCAN, the best at each charge that the defect held. A relaxation stops, often at its first step in the second functional, once it is predicted to gain under 4 meV more in the first or 8 meV in the second, and that gain is counted. One that runs out of steps may have up to 50 meV left. The size correction (after Kumagai and Oba) uses a static permittivity of 9.8 to 14.8 by axis. Each of three sites of O had its own search through the charges. The numbers here are for the site O4, on which the defect costs least in r²SCAN, to within 0.05 eV, at a charge of 0. Of the four sites that O has, only three were calculated.", "VASP then relaxed the perfect cell and seven of the defect's structures in HSE06, on the same lattice. The perfect cell's atoms moved by up to 0.02 Å, which gained 0.04 eV, and the defect's structures were given the same moves beforehand. The valence-band top is the perfect cell's highest level, moved by r²SCAN's step from its k-point to the true top, and the gap of 6.3 eV is HSE06's by our DFT code.", "With r²SCAN, VASP also relaxed the states that are stable or nearly so in a larger supercell, of 252 atoms whose images lie 15.3 Å apart, and corrected them likewise. That changed their energies by +0.15 eV at +4, +0.16 eV at +3, +0.13 eV at +2, −0.02 eV at +1, 0.00 eV at 0, 0.00 eV at −1 and 0.00 eV at −2. HSE06 wasn't run in that cell, and its energies at those charges are given the same changes.", "As the Fermi level rises through the gap, the defect's charge goes from +4 to +2, then 0, then −1, then −2. (+4/+2) lies 2.22 eV above the valence-band top and 4.12 eV below the conduction-band bottom. It takes more than one electron at once, but there the charge +3 lies 0.09 eV higher, so near that a negative U isn't shown. (+2/0) lies 2.55 eV above the valence-band top and 3.79 eV below the conduction-band bottom. It takes more than one electron at once (negative U), and there the charge +1 lies 0.11 eV higher. (0/−1) lies 3.54 eV above the valence-band top and 2.80 eV below the conduction-band bottom. (−1/−2) lies 4.54 eV above the valence-band top and 1.80 eV below the conduction-band bottom.", "Counting from the valence-band top, the study from r²SCAN's energies, in the same gap, has (+4/+2) at 2.01 eV; (+2/0) at 2.43 eV; (0/−1) at 3.57 eV; (−1/−2) at 4.64 eV.", "At a charge of −2, it has 1 Si at 1.73 Å and 3 Sr at 2.50 to 2.61 Å, where O had 1 Si at 1.63 Å and 2 Sr at 2.53 to 2.55 Å. At a charge of −1, with one unpaired electron and 72% of the atoms' spin on one C, it has 1 Si at 1.78 Å and 2 Sr at 2.56 to 2.62 Å, where O had 1 Si at 1.63 Å and 2 Sr at 2.53 to 2.55 Å. At a charge of 0, with two unpaired electrons and 75% of the atoms' spin on one C, it has 1 Si at 1.83 Å and 2 Sr at 2.63 to 2.68 Å, where O had 1 Si at 1.63 Å and 2 Sr at 2.53 to 2.55 Å. At a charge of +2, with two unpaired electrons and 81% of the atoms' spin on one C and one O, it has 1 O at 1.30 Å, where O had 1 Si at 1.63 Å (of which 1 Si is now 1.86 Å away), and lies 0.3 Å off the site, and one O atom has moved 1.7 Å towards the defect's site. At a charge of +4, it has 2 O at 1.26 to 1.33 Å, where O had 1 Si at 1.63 Å (of which 1 Si is now 2.03 Å away), and lies 1.5 Å off the site, and 2 O atoms have moved 1.3 to 1.6 Å towards the defect's site.", "The defect's own relaxation in HSE06 gained 0.04 eV at +4, 0.05 eV at +3, 0.03 eV at +2, 0.03 eV at +1, 0.01 eV at 0, 0.02 eV at −1 and 0.03 eV at −2.", "At a charge of −1 the defect can capture a hole from the valence-band top, which frees 3.54 eV. The atoms then move, by 3.2 amu^½ Å in mass-weighted distance, and give 1.11 eV to phonons, so the emission peaks at 2.42 eV. Of that relaxation, 0.43 eV is the correction for the cell's size, mostly for the ions' polarisation beyond it. The motion and its forces are only those within the cell. By the forces that set off that motion, the phonons' mean energy is 65 meV, and so the Huang–Rhys factor is 17. That makes the band 0.63 eV wide at half its height in the cold, and 0.69 eV at 300 K. The two states' parabolas cross 1.3 eV up, which is the classical barrier to capture without light. Any error in HSE06's gap passes into these energies. Stiff modes rule the phonons' mean energy, so the Huang–Rhys factor is a lower bound. In our one test, HSE06 put the emission of C in GaN 0.6 eV too low.", "At a charge of +4 at least one starting structure didn't settle, or rearranged the whole cell, and is left out.", "The levels on the other sites are only for information, and are from r²SCAN's energies in the first supercell, counted from HSE06's valence-band top. On O1 it costs 0.02 eV more in mid-gap, and has (+4/+3) at 2.14 eV; (+3/0) at 2.34 eV; (0/−1) at 3.65 eV; (−1/−2) at 4.60 eV. On O3 it costs 0.05 eV more in mid-gap, and has (+4/+3) at 1.86 eV; (+3/+1) at 1.93 eV; (+1/0) at 3.42 eV; (0/−1) at 3.42 eV; (−1/−2) at 4.73 eV.", "HSE06 often makes so wide a gap too narrow, by a few tenths of an eV or, in the widest, by over 2 eV, so levels may lie further from one edge or both than is given, and one just inside the true gap may be missed."]}, "run_times": {"this_property": ["Our DFT code, r²SCAN single point (28 atoms, 24 k-points): 17 s on 4 vCPUs (AMD EPYC).", "Our DFT code, HSE06 single point with band energies (28 atoms, 18 k-points, bands at 6 k-points): 2.5 min on 16 vCPUs (AMD EPYC).", "Our DFT code, r²SCAN single point with band energies (28 atoms, 48 k-points, bands at 4 k-points): 12 s on 16 vCPUs (AMD EPYC).", "Our DFT code, r²SCAN DFPT Γ-point phonons, permittivity and Born charges with their ground state (28 atoms, 24 k-points, further k-points of its own for the field's response): 69 s on 16 vCPUs (AMD EPYC).", "pydefect, finite-size charge corrections, 137 runs: 2 to 4 s each on 4 vCPUs, summing to 5.5 min.", "Its runs, timed or not, include those on the perfect crystal, and the semilocal search for the defect's structures."]}}